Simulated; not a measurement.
{"formula": "RhSF", "space_group": "P2_1/c", "property": "effective masses", "method": {"name": "r²SCAN without spin–orbit coupling or phonons, as the bare bands' conductivity masses, averaged over each edge's carriers at 300 K", "program": "The DFT code and BoltzTraP2 26.3.1", "known_error": "We have no test on the edges of a gap that may lie between d levels, whose masses depend strongly on the functional."}, "notes": ["A carrier's mass is the harmonic mean over directions.", "The distance to the next band is the least at one k-point, among the states within 0.1 eV of the edge.", "Coordinates of k are in the reciprocal axes of the conventional cell."], "caution": "Some of these results are doubtful; see the notes after them.", "structure": {"cell": {"a": 6.02, "b": 5.179, "c": 5.937, "beta": 110.51}, "sites": [["Rh", "4e", 0.243, 0.0075, 0.2587], ["S", "4e", 0.1416, 0.1117, 0.8667], ["F", "4e", 0.3975, 0.6655, 0.1144]], "relaxed_in": "r²SCAN", "starting_structure": "a calculated one from the Alexandria database"}, "values": {"electron_mass_mₑ": 1.4, "electron_masses_by_direction_mₑ": {"along b": 1.1, "at 12° from c": 1.2, "at 12° from the normal to the bc plane": 2.3}, "electron_density_of_states_mass_mₑ": 4.2, "effective_density_of_conduction_states_at_300_K_per_cm3": 2.2e+20, "conduction_bottom_at": "near k = (0.23, 0.15, 0.08)", "distance_to_the_next_conduction_band_eV": 0.06, "hole_mass_mₑ": 2.6, "hole_masses_by_direction_mₑ": {"along b": 1.6, "along c": 2.2, "normal to the bc plane": 15}, "hole_density_of_states_mass_mₑ": 5.6, "effective_density_of_valence_states_at_300_K_per_cm3": 3.3e+20, "valence_top_at": "near k = (0.48, 0, −0.44)", "distance_to_the_next_valence_band_eV": 0.0}, "ground_state": {"method": "r²SCAN", "program": "dft", "energy_above_hull_meV_per_atom": 90, "magnetic_order": "none"}, "notes_on_the_results": {"notes": ["The gap of these bands, 0.71 eV, is well under HSE06's with spin–orbit coupling, 1.58, but HSE06 can overstate the gaps of such compounds, so either may be the nearer.", "The remaining notes are on the crystal's structure and ground state.", "The crystal lies 90 meV per atom above another structure of this formula, one built by analogy with a form of RhSeF, in space group P3m1.", "In our tests on compounds of Rh, Ir, Pd, Pt or Au with oxygen or a halogen, so narrow a gap in r²SCAN was typically 45 to 65% narrower than HSE06's, which may itself be too wide."]}, "run_times": {"this_property": ["r²SCAN single point with band energies, 5 runs (12 atoms, 120 k-points): from 10 s (bands at 96 k-points) to 19 s (bands at 286 k-points) on 16 vCPUs (AMD EPYC), summing to 65 s.", "r²SCAN single point with band energies (12 atoms, 120 k-points, bands at 2 k-points): 11 s on 4 vCPUs (AMD EPYC).", "BoltzTraP2, band interpolation and Boltzmann transport (12 atoms, 7 bands, 611 irreducible k-points): 8 s on 4 vCPUs (Intel Xeon).", "Together these used 19 vCPU-minutes."]}}